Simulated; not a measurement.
{"formula": "LiTl3Te2", "space_group": "Ibam", "property": "relaxed structure and formation energy", "method": {"name": "r²SCAN+rVV10", "program": "our DFT code"}, "notes": ["A learned potential took the relaxation's first steps, and DFT finished it. No distortion of lower symmetry was looked for, except any that an order of spins or orbitals brings, so the crystal may be unstable against one.", "The hull is built from a list of measured and predicted phases of these elements, in the same method. Most of those were relaxed by a learned potential and then loosely by DFT, which in a few left the potential's cell as it was.", "Without spin–orbit coupling, which lowers free atoms of Tl, Pb, Bi and Po, the cohesive energy is too high.", "A label such as Tl1 counts that element's sites, in the structure's order.", "The formation energy is relative to bcc Li, hcp Tl and trigonal Te.", "Our list of phases has no other structure of this formula, so none was compared."], "caution": "Some of these results are doubtful; see the notes after them.", "values": {"formation_energy_eV_per_atom": -0.483, "energy_above_hull_meV_per_atom": 68, "cohesive_energy_eV_per_atom": 2.76, "band_gap_eV": 0.09, "gap_is_direct": false, "least_direct_gap_eV": 0.33, "density_g_per_cm3": 7.64, "volume_Å3_per_atom": 31.69, "magnetic_order": "none", "formation_energy_with_spin_orbit_eV_per_atom": -0.434, "band_gap_with_spin_orbit_eV": 0.0, "states_at_fermi_level_with_spin_orbit_per_eV_per_atom": 0.01, "dimensions_of_bonding": 3, "is_polar": false, "nearest_neighbours_Å": {"Li–Te": 2.87, "Tl–Te": 3.17}, "neighbours": {"Li": "4 Te at 2.87 Å, 4 Tl at 3.49 Å and 2 Li at 3.51 Å [LiTe₄ tetrahedron, angles 103 to 122°]", "Tl1": "4 Te at 3.41 Å and 6 Tl (4 at 3.49 and 2 at 3.51 Å) [TlTe₄ tetrahedron, angles 95 to 118°]", "Tl2": "4 Te (1 at 3.17, 1 at 3.31 and 2 at 3.59 Å), 2 Tl at 3.49 Å and 2 Li at 3.49 Å [2 more Te at 4.19 to 4.21 Å]", "Te": "2 Li at 2.87 Å (76° apart) and 6 Tl at 3.17 to 3.59 Å"}, "lowest_mixture_of_other_formulas": [{"formula": "Tl2Te", "space_group": "C2/c", "share_of_atoms": 0.75, "formation_energy_eV_per_atom": -0.342, "structure_is_from": "the Materials Project"}, {"formula": "Li2Te", "space_group": "Fm-3m", "share_of_atoms": 0.25, "formation_energy_eV_per_atom": -1.178, "structure_is_from": "the Materials Project"}], "energy_above_that_mixture_meV_per_atom": 68}, "structure": {"cell": {"a": 7.419, "b": 14.604, "c": 7.021}, "sites": [["Li", "4a", 0, 0, 0.25], ["Tl", "4b", 0.5, 0, 0.25], ["Tl", "8j", 0.2503, 0.1632, 0], ["Te", "8j", 0.1887, 0.8779, 0]], "relaxed_in": "r²SCAN+rVV10", "before_relaxation": {"source": "a calculated one from the Alexandria database", "space_group": "Ibam", "cell": {"a": 7.663, "b": 14.679, "c": 7.111}, "sites": [["Li", "4a", 0, 0, 0.25], ["Tl", "4b", 0.5, 0, 0.25], ["Tl", "8j", 0.2332, 0.1633, 0], ["Te", "8j", 0.192, 0.8819, 0]]}}, "notes_on_the_results": {"notes": ["The values with spin–orbit coupling rest on a further run, with no atom moved. All the others leave it out. In our tests on six compounds, our DFT code and VASP differed by 0.01 eV per atom on average in the coupling's effect on the formation energy. The states at the Fermi level that it has with the coupling are averaged over about 0.1 eV, and the mesh of k-points doesn't resolve so few.", "With a gap as narrow as this crystal's, r²SCAN+rVV10 can put the wrong valley lowest, as it does in Ge.", "Through its 4 Te, Li shares edges with 2 Li and 6 Tl, and corners with 12 Tl. Through its 4 Te, Tl1 shares edges with 2 Li and 2 Tl, and corners with 4 Li and 16 Tl (Tl–Te–Tl 60 to 140°). Through its 4 Te, Tl2 shares edges with 2 Li and 4 Tl, and corners with 4 Li and 12 Tl (Tl–Te–Tl 60 to 156°).", "No moments survive from a start with parallel spins.", "The band gap is indirect, from Γ to a point near k = (0.47, 0, 0). The least direct gap lies at a point near k = (0.47, 0, 0). Here k is in the reciprocal axes of the conventional cell.", "With spin–orbit coupling it has no gap, as the valence and conduction bands touch.", "In r²SCAN+rVV10, a gap as narrow as this crystal's is often half the real one, or less."], "on_the_method": {"known_error": "On compounds with a large volume per atom in our tests, it missed measured formation enthalpies by 0.06 eV per atom and volumes by 1.7% on average. Its competing phases and elements may have used any of our builds. Put on one zero, their energies agreed within 0.13 meV per atom in nine of ten, but about one magnetic run in fifty ended in another state."}}, "run_times": {"relaxation_and_ground_state": ["The learned potential PET-MAD, first guess at the structure, which DFT may not use (12 atoms): 16 s on 4 vCPUs (Intel Xeon).", "Our DFT code, r²SCAN+rVV10 single point, 4 runs (12 atoms, 32 k-points): from 11 s (light settings) to 20 s (spin-polarised, light settings) on 4 vCPUs (Intel Xeon), summing to 64 s.", "Our DFT code, r²SCAN+rVV10 relaxation, 2 runs (12 atoms): 9 s (96 k-points, 3 steps) and 15 s (48 k-points, 7 steps) on 16 vCPUs (Intel Xeon).", "Our DFT code, r²SCAN+rVV10 single point with band energies, 2 runs (12 atoms, 72 k-points): 8 s (bands at 19 k-points) and 17 s (bands at 80 k-points) on 16 vCPUs (Intel Xeon).", "Our DFT code, r²SCAN+rVV10 single point with band energies (12 atoms, 72 k-points, bands at 10 k-points): 20 s on 4 vCPUs (Intel Xeon).", "Our DFT code, r²SCAN+rVV10+SOC single point with band energies (12 atoms, 32 k-points, bands at 9 k-points): 15 s on 16 vCPUs (Intel Xeon).", "Our DFT code, r²SCAN+rVV10+SOC single point with density of states (12 atoms, 48 k-points, 384-point k-mesh for the density of states): 42 s on 16 vCPUs (Intel Xeon).", "Together these used 35 vCPU-minutes."]}}